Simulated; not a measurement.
{"formula": "LaZr2Zn9", "space_group": "R-3m", "property": "magnetic moments under pressure", "method": {"name": "r²SCAN, from cells of slightly less and more volume with the shape and atoms relaxed, at 0 K", "program": "dft", "known_error": "In our tests of r²SCAN on three strongly magnetic metals, the net moment's fall with pressure was within 12% of the measured one in two of them, but three times too small in YFe₂, and in 29 crystals whose d ln m/d ln V was 1 or more, another meta-GGA found no magnetic order in half, and typically differed by a factor of two in the rest."}, "notes": ["The remaining notes are on the crystal's structure and ground state.", "r²SCAN can give a metal moments that are too large, or that the real one lacks, and can choose the wrong order."], "structure": {"cell": {"a": 5.299, "c": 25.307}, "sites": [["La", "3a", 0, 0, 0], ["Zr", "6c", 0, 0, 0.1455], ["Zn", "3b", 0, 0, 0.5], ["Zn", "6c", 0, 0, 0.3356], ["Zn", "18h", 0.1629, 0.8371, 0.2475]], "relaxed_in": "r²SCAN", "starting_structure": "a calculated one from the Alexandria database"}, "values": {"log_moment_slope_with_log_volume": 0.45, "hydrostatic_bulk_modulus_GPa": 96.8}, "ground_state": {"method": "r²SCAN", "program": "dft", "energy_above_hull_meV_per_atom": 4, "magnetic_order": "ferromagnetic"}, "notes_on_the_results": {"notes": ["With 2% less and more volume (steps of 0.02 in ln V), and the shape and atoms relaxed, in the same magnetic order, the pressure changes by +2.02 and −1.85 GPa, which is a bulk modulus of 96.8 GPa. Each 1% of volume changes a by 0.33% and c by 0.34%.", "The integral of the spin density's size, which is 0.21 μB per atom, changes by −0.88% when squeezed and by +0.91% when stretched, so d ln m/d ln V is 0.45. The net moment changes by −0.012 and +0.013 μB per formula unit."]}, "run_times": {"this_property": ["r²SCAN relaxation in a fixed cell, 5 runs (12 atoms, 500 k-points, spin-polarised): from 14 s to 49 s (both of those: 3 steps) on 16 vCPUs, summing to 2.7 min."]}}